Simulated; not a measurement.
{"film": "amorphous In–Nb oxide (In:Nb = 5:1)", "atoms_in_a_cell": {"In": 50, "Nb": 10, "O": 100}, "method": "Plane-wave PAW calculations in our DFT code, on periodic amorphous cells of 52 to 72 metal atoms, which a learned potential quenched and r²SCAN relaxed. The other methods are single points there, and the nuclei are at rest. DD-PBE0 has 1/ε∞ of exact exchange, and HISS is a double range-separated hybrid. DD-RSH-CAM has Thomas and Fermi's range here, counting any filled outer d shells, which isn't fitted to ε(q) as the published method's is. In the gaps that share is 0.242 and that range 1.26 Å⁻¹, while for ε∞ DD-PBE0's share is 1.11 over r²SCAN's ε∞ of the cell. The structures are from the one k-point (¼, ¼, ¼), and the levels and masses from a 2×2×2 mesh that includes Γ. Permittivities are by perturbation theory, with the field on a shifted 2×2×2 mesh in r²SCAN, and at that one k-point in DD-PBE0, which lowered a hybrid's ε∞ by 1% in a cell of InGaZnO₄. The middle of the smooth cutoff is at 540 eV, or 510 in the hybrids and 570 in TASK, and the ageing's trials were at 330.", "film's_making": "The film is modelled by 6 cubic and periodic cells of 160 atoms, with no surface and no hydrogen of their own. They're fully oxidised (In at +3, Nb at +5), so no cation dopes them, and they have no carriers. A learned potential cooled each from a melt, at 30 K/ps from 1,900 to 700 K, at no pressure. Its cations began mixed at random, and cells so small can't show whether they would separate. r²SCAN relaxed the cells to zero pressure, though a cube keeps a shear stress, mostly of 1 to 2 GPa, and aged them: it put a vacancy (neutral, and +2) or a proton at each O, or a hydride beside each metal atom, relaxed, undid that and relaxed again, and kept forms that were over 0.04 eV lower with no O–O or metal–metal bond. A wider search can still find lower ones. A sputtered or ALD film isn't made so, and its structure may differ.", "definitions": "The gap is from the highest filled level to the lowest empty one. The former is a localised tail state, so it isn't a Tauc gap. An edge's zero is the electrostatic potential within 0.5 Å of the O nuclei, less the free atom's, as a mean. It depends on the PAW datasets, so only changes between films in one method mean anything. Those aren't band offsets, since the zero moves with O's neighbours, as a core level does. The mass is the mean of three at the conduction band's minimum, with no carriers. The ions' part is harmonic and at fixed strain, and one soft mode can raise it greatly, so a film's is its cells' median. A metal atom is bonded to each O within 2.65 Å for In and 2.65 Å for Nb. The number of atoms that a state is spread over is the inverse of the sum of their shares' squares. Bragg strength is the mean of the three largest |⟨exp(ik·r)⟩|², and crystal-like atoms are counted by Steinhardt's q₆, each for the more ordered of the cations and the anions. A cell that passed 0.35 or 25% was dropped.", "known_errors": "The following tests are of the same methods in amorphous In–Ga–Zn oxides, and not in this film. In one cell of InGaZnO₄, Γ alone gave gaps within 0.05 eV (1.1%) of this mesh's in r²SCAN, TASK, HSE06, PBE0, DD-RSH-CAM and G₀W₀, and finer meshes raised r²SCAN's ε∞ by 0.4%. G₀W₀'s gap there, at Γ, was 21% wider from HSE06 than from r²SCAN. Before any ageing, eight cells of InGaZnO₄ that were three times as large had mean gaps at Γ 11 ± 4% narrower in r²SCAN and 7 ± 2% in HSE06 than eight of 168 atoms (with standard errors). So the gap isn't converged in size, probably since a larger cell holds a deeper tail state. In r²SCAN those cells were 1.3 ± 0.8% denser, and their mean bonds 0.1 to 0.2% longer. For ten cells drawn at random across the films, r²SCAN in VASP (at 600 eV, with its own PAW datasets) gave gaps at Γ 1.2 to 2.7% narrower than our DFT code's, and pressures of 0.8 to 1.1 GPa, which our DFT code's stiffnesses turn into 0.8 to 1.2% more volume. With harder datasets, at 750 eV and Γ alone, one of them had −0.6 GPa.", "lab_check": "Measured amorphous oxides with Sn, Si or Mg were compared with the nearest of our films, or with a mean of two. Films with W, Al, Hf or any other added cation weren't checked, nor were any masses, edges or permittivities. Four densities, of In–Si and In–Sn oxides, were 7.2% off in r²SCAN (root mean square), and their changes by 60% of the measured ones, which misses our bars of 5 and 50%. In–Si's three were 5 to 9% too high and In–Sn's 4% too low, but they were measured in different ways. With no bar set, ours were 16 and 21% denser than an ALD Sn–Zn oxide and SnO₂ from solution. The peaks of nine In–O, Sn–O and Zn–O bond lengths were 0.8% off (root mean square), within our bar of 2%. Against six measured gaps of oxides with Sn or Mg, HSE06's were 17 to 45% too narrow (31% on average), which misses our bar of 15%, r²SCAN's 63% and TASK's 36%, while DD-RSH-CAM's were on average 18% too wide. HISS's and DD-PBE0's were 12 and 15% off, either way (root mean squares). No method gave the changes from film to film better than guessing none, though the papers' ways of reading a gap differ by about as much as their films do. A measured gap is an extrapolated onset, which leaves out the tail states that set these.", "cell": 6, "structure_in_r²SCAN": {"cube's_side_Å": 12.9626, "positions_Å": ["In 7.128 7.255 1.652", "In 6.470 10.893 6.680", "In 10.275 6.693 3.655", "In 1.248 11.939 4.607", "In 12.486 1.615 6.951", "In 10.030 9.093 8.900", "In 12.355 1.084 2.931", "In 11.793 10.419 3.062", "In 11.400 10.871 11.580", "In 1.654 10.973 10.731", "In 4.326 3.639 0.388", "In 4.771 5.421 7.632", "In 2.153 8.366 4.043", "In 1.240 3.201 12.135", "In 9.123 12.686 9.063", "In 2.621 2.817 8.339", "In 10.048 2.806 8.663", "In 12.476 8.918 5.992", "In 12.918 1.093 10.075", "In 4.605 0.968 5.710", "In 12.659 11.338 8.138", "In 11.854 5.128 0.046", "In 12.807 7.780 11.068", "In 10.606 1.647 12.245", "In 4.182 11.142 3.632", "In 8.935 4.518 1.134", "In 2.645 12.157 7.703", "In 2.110 8.327 8.130", "In 5.001 11.494 0.516", "In 7.939 1.269 6.108", "In 8.117 5.903 8.708", "In 2.185 6.016 0.756", "In 9.467 9.429 1.131", "In 3.165 0.673 11.578", "In 8.657 8.435 5.985", "In 7.225 4.969 5.430", "In 1.387 5.402 6.397", "In 3.718 4.766 4.067", "In 10.630 6.068 6.755", "In 7.763 10.426 11.232", "In 12.688 7.886 1.744", "In 1.754 2.410 4.989", "In 10.241 3.258 4.807", "In 5.447 12.208 9.387", "In 3.180 1.419 2.307", "In 12.846 4.762 9.188", "In 1.661 11.085 1.286", "In 0.045 4.408 2.950", "In 2.922 5.992 10.438", "In 6.804 1.186 11.657", "Nb 4.393 8.633 12.423", "Nb 9.387 7.471 11.602", "Nb 6.385 2.750 8.600", "Nb 6.681 4.856 11.484", "Nb 7.454 10.955 3.254", "Nb 5.237 7.837 4.950", "Nb 5.251 8.537 8.776", "Nb 9.331 12.662 1.099", "Nb 6.509 2.600 3.192", "Nb 9.859 11.579 5.982", "O 10.030 6.123 12.750", "O 4.080 9.001 7.436", "O 1.280 2.071 2.860", "O 5.356 7.679 0.648", "O 2.825 4.639 12.088", "O 7.967 12.326 7.152", "O 7.372 12.361 10.361", "O 3.698 2.470 4.236", "O 6.216 10.242 8.814", "O 10.767 8.481 2.512", "O 8.659 6.044 2.487", "O 1.910 12.145 12.391", "O 7.862 9.265 2.512", "O 3.385 12.297 9.848", "O 3.566 6.831 4.464", "O 3.241 12.712 4.660", "O 9.992 11.178 2.280", "O 12.826 4.652 11.198", "O 6.173 7.433 3.495", "O 5.629 6.244 5.941", "O 9.253 10.077 7.192", "O 8.200 3.123 5.023", "O 8.188 8.095 0.024", "O 8.243 1.826 8.224", "O 3.492 12.391 1.812", "O 2.977 7.347 12.181", "O 11.088 5.132 4.925", "O 12.005 9.375 7.984", "O 0.211 0.868 5.080", "O 9.905 4.818 8.358", "O 10.783 12.479 12.672", "O 3.601 4.843 1.905", "O 1.997 1.972 10.336", "O 5.188 2.240 1.894", "O 9.450 0.182 5.080", "O 1.358 7.693 6.254", "O 8.501 1.066 12.811", "O 11.739 5.900 2.233", "O 9.857 10.925 10.053", "O 0.139 6.888 12.891", "O 12.691 11.973 10.217", "O 7.109 5.279 0.326", "O 12.584 5.797 7.455", "O 0.163 12.145 2.806", "O 1.482 4.583 4.389", "O 10.549 0.875 1.861", "O 10.797 12.379 7.558", "O 11.437 10.892 5.174", "O 4.640 3.592 8.717", "O 10.738 7.872 5.478", "O 8.506 11.092 0.089", "O 8.143 6.046 10.807", "O 8.659 6.402 5.328", "O 10.877 7.506 10.277", "O 5.183 5.689 11.014", "O 2.210 10.431 3.264", "O 9.284 7.404 7.816", "O 8.588 10.484 4.812", "O 5.716 10.725 2.270", "O 6.573 8.860 6.114", "O 0.104 8.918 4.024", "O 11.610 2.933 3.365", "O 0.653 0.304 8.149", "O 1.788 10.335 8.785", "O 2.882 2.068 0.209", "O 5.756 1.366 9.752", "O 4.402 8.714 10.422", "O 1.232 7.195 9.700", "O 6.025 1.931 6.919", "O 8.380 8.669 10.317", "O 8.025 2.954 2.254", "O 10.540 9.040 12.326", "O 0.206 9.719 11.455", "O 7.393 3.670 10.050", "O 5.814 10.115 12.074", "O 6.395 1.184 4.433", "O 4.822 12.169 7.287", "O 6.134 11.380 4.653", "O 1.967 4.651 8.993", "O 3.338 4.617 6.306", "O 10.228 1.259 10.146", "O 6.933 4.512 7.540", "O 0.982 3.171 6.774", "O 2.981 1.253 7.028", "O 10.440 3.514 0.177", "O 3.382 9.949 0.341", "O 7.767 12.578 2.356", "O 4.064 9.312 4.688", "O 3.704 6.854 8.681", "O 5.931 3.113 12.130", "O 1.620 7.241 2.325", "O 12.869 9.940 1.270", "O 0.687 4.330 0.948", "O 10.589 2.332 6.616", "O 6.325 7.034 8.556", "O 12.677 1.766 12.021", "O 12.198 2.729 8.897", "O 5.883 4.232 3.939", "O 1.157 11.081 6.446", "O 5.105 0.103 12.168"], "greatest_shear_stress_from_being_held_cubic_GPa": 1.0}, "network_in_r²SCAN": {"percent_of_atoms_by_their_number_of_bonds": {"In": {"4": 6, "5": 48, "6": 46}, "Nb": {"5": 60, "6": 40}, "O": {"2": 10, "3": 56, "4": 34}}, "bonds'_quartiles_Å": {"In–O": [2.104, 2.154, 2.216], "Nb–O": [1.888, 1.977, 2.021]}, "percent_of_linked_polyhedra_that_share": {"a corner": 73, "an edge": 26, "a face": 1}, "radius_of_a_cell's_widest_void_to_the_nuclei_Å": 2.5, "Bragg_strength": 0.15, "percent_of_crystal-like_atoms": 2, "mean_Bader_charges_e": {"In": 1.95, "Nb": 2.82, "O": -1.26}}, "edge_states_in_HSE06": {"highest_filled": {"atoms_that_it_is_spread_over": 6, "percent_on": {"In": 6, "Nb": 0, "O": 94}}, "lowest_empty": {"atoms_that_it_is_spread_over": 128, "percent_on": {"In": 43, "Nb": 2, "O": 56}}}, "warnings_on_these_values": ["permittivities: soft_polar_mode", "DD-PBE0's ε∞: coarse_field_mesh"], "values": {"gap, in eV": {"r²SCAN": 1.73, "TASK": 2.64, "HSE06": 2.69, "HISS": 3.58, "DD-PBE0": 3.32, "DD-RSH-CAM": 4.04}, "valence edge against a reference at the O atoms, in eV": {"r²SCAN": -10.43, "TASK": -10.96, "HSE06": -11.14, "HISS": -12.17, "DD-PBE0": -11.5, "DD-RSH-CAM": -12.23}, "conduction edge against a reference at the O atoms, in eV": {"r²SCAN": -8.71, "TASK": -8.32, "HSE06": -8.45, "HISS": -8.59, "DD-PBE0": -8.18, "DD-RSH-CAM": -8.2}, "electron's effective mass, in m₀": {"r²SCAN": 0.317, "TASK": 0.377, "HSE06": 0.328}, "optical permittivity ε∞": {"r²SCAN": 4.43, "DD-PBE0": 4.04}, "ions' part of the static permittivity": {"r²SCAN": 15.3}, "density, in g/cm³": {"r²SCAN": 6.3}, "mean In–O bond, in Å": {"r²SCAN": 2.173}, "mean Nb–O bond, in Å": {"r²SCAN": 1.976}, "mean number of bonds of In": {"r²SCAN": 5.4}, "mean number of bonds of Nb": {"r²SCAN": 5.4}, "mean number of bonds of O": {"r²SCAN": 3.24}}, "ageing_in_r²SCAN": {"trials": 865, "distinct_lower_forms_found,_summed_over_their_rounds": 5, "lower_forms_taken": 3, "each_cell's_fall_in_energy_eV": [0.72], "like_trials_afterwards_at_random_sites": 24, "falls_of_over_0.04_eV_in_those": []}, "note_on_the_runs": "A run of the ageing, or of its test, holds up to about 50 relaxations, of which only the longest gives the steps and atoms below. A figure in a warning there is one run's.", "run_times": ["anneals by molecular dynamics, and relaxations with a learned potential, and not DFT, 3 runs (160 atoms): 140 to 949 s each on one shared H100.", "r²SCAN relaxation of the atoms and the volume, in our DFT code, 4 runs (160 atoms): 39 to 180 s each on 16 vCPUs (AMD EPYC, Intel Xeon).", "rough r²SCAN relaxations that age the cell, in our DFT code, 290 runs (159 to 161 atoms): 169 to 2,917 s each on 8 vCPUs (AMD EPYC, Intel Xeon).", "r²SCAN relaxations of the ageing's lower forms, in our DFT code, 3 runs (160 atoms): 33 to 130 s each on 16 vCPUs (AMD EPYC, Intel Xeon).", "permittivities by perturbation theory, in r²SCAN and then DD-PBE0, in our DFT code (160 atoms): 92 s on one H100.", "single points in r²SCAN, TASK, HSE06, HISS, DD-PBE0, DD-RSH-CAM, with the search for lower states, in our DFT code (160 atoms): 254 s on one H100.", "effective masses by perturbation theory, in r²SCAN, TASK and HSE06, in our DFT code (160 atoms): 26 s on one H100.", "r²SCAN relaxations that test the cell's ageing, in our DFT code (161 atoms): 2,846 s on 16 vCPUs (Intel Xeon)."]}